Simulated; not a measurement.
{"subject": "A step of wet etching: the Ge–Ge bond of GeH₃–GeH₃, attacked in water by H₂O₂ with HCl, as an oxidant, with 3 further water molecules", "context": "The cluster is a free molecule that stands for one site of germanium, with no lattice to hold it. The etchant is met in the SC-2 clean. Clusters and etchants are crossed systematically, so this needn't be a workable etch, and one step's rate isn't a film's etch rate.", "cluster_smiles": "[GeH3:1][GeH3:2]", "etchant_smiles": "[OH:3][OH:4].Cl", "numbered_atoms": "1 is the centre, 2 leaves it, and 3 or an atom like it attacks, and parts from 4. Protons on N, O, S and halogens are free to move, so the names are of the starting forms.", "total_charge": 0, "method": {"search": "A learned potential (OrbMol-v2), with a correction for the solvent that we fitted to DFT, searched at random for the complexes, intermediates and saddles, with protons passing directly or by way of the other molecules. It kept only paths on which the named etchant breaks the named bond, though a water may bind the centre too, and which leave the cluster's other bonds whole. So an attack by another of the molecules, on another bond or on a capping group may be faster. Most of that search ran on a quicker network that we taught to copy the potential, which then refined the lowest. A further search sought only a 1,2-shift, in which the oxidant's O binds one end of the bond, and the other end moves on to it as the oxidant splits. All structures are closed shells, so no path by way of radicals, or of the solid's own electrons and holes, was searched.", "structures_and_vibrations": "B3LYP-D4 in PySCF, in a C-PCM continuum of water with SMD's radii (but at least 2 Å for metals), then converged the lowest candidates, followed each saddle downhill to both its ends by relaxations in short steps, and gave the vibrations, by differences of its forces. Its basis is def2-SVP on H to F, and def2-TZVP on heavier atoms without the main groups' f functions, with diffuse functions on N, chalcogens and halogens. Every structure, vibration and energy here is from DFT or beyond. ", "energies": "Final energies are single points by PySCF, in the def2-TZVPD basis with density fitting, in SMD's continuum of water at 25 °C, with SMD18's radii for Br and I and at least 2 Å for each metal. Elements past Kr have def2's scalar-relativistic core potentials, and there is no other relativity, no spin–orbit coupling and no counterpoise correction. The second continuum is C-PCM, with 1.2 times the van der Waals radii (1.32 Å for H, and at least 2.4 Å for metals) and no surface tensions. The values in a vacuum are on the same structures. There most ions with two or more negative charges don't bind their last electrons, which only the basis holds in. CCSD(T) is a composite estimate of its basis limit in a vacuum, with ωB97M-V's solvation energy added: Hartree–Fock in quadruple zeta, MP2's correlation extrapolated from triple and quadruple zeta (both by PySCF), and Psi4's DLPNO-CCSD(T) less its local MP2 in triple zeta, with its normal cut-offs, but for a tight one on pairs and looser ones on triples. The bases are jun-cc-pV(n+d)Z for H, B to F and Al to Cl, cc-pwCVnZ for the d block, and aug-cc-pwCVnZ less its highest diffuse shell for the heavier p block, with core potentials from Cu on. The d block's outer cores and the heavier p block's d shells are correlated, and other cores are frozen. On 14 small reactions of ours, the local approximation was 0.014 eV (0.6% of their mean size) from canonical CCSD(T) on average, and at most 0.04 eV (3%), and bound every complex a little too weakly.", "charges_and_bond_orders": "Charges, Wiberg's bond orders (both in intrinsic atomic orbitals) and frontier levels are ωB97M-V's in SMD. Atoms are numbered by their lines in that point's own structure, and angles are in degrees.", "free_energies": "A free energy adds to each method's energy the zero-point and thermal terms of a rigid rotor and harmonic oscillator, with Grimme's free-rotor entropy for soft modes, at 1 mol/L. Each state is the lowest arrangement that was found for it, with no symmetry number or entropy of conformers, so values are for one bond. Changes of conformer and of hydrogen bonds, the moves of protons away from an intermediate's centre or within the reactants' and products' complexes, and a metal's uptake of water are all taken to be fast.", "barriers_and_rates": "The barrier is the largest rise in free energy along the path, from the separate reactants, their complex, or any intermediate that is reached before that rise's top. B3LYP-D4, with estimated thermal terms, judges which minima off the path are so reached. But where such a minimum seemed deep enough to raise the barrier, and its way in lay within about 30 kJ/mol of that top, ωB97M-V at 25 °C settles it for all methods. Every method's barrier is along the path that is lowest by ωB97M-V, which needn't be its own lowest. Rates are Eyring's, with no tunnelling or recrossing. The continuum is that of pure water at 25 °C at every temperature, which is a rough stand-in for a hot or concentrated bath, and its own entropy is counted in the energy. Bringing molecules together costs a gas's entropy here, so a barrier from the separate reactants probably grows too fast with temperature, by roughly 15 kJ/mol in 100 K, and these rates give no reliable activation energy."}, "known_errors": "These calculations missed their check against measurements, in every method. On 31 measured rates of molecules in water, ωB97M-V's barriers are 13 kJ/mol (17%) off on average, which is over a hundredfold in rate. It orders 49 of 53 clearly different pairs of molecules' rates rightly, but its differences are about as far off as the measured ones are large. Against 19 etch rates of Si, Ge and their compounds, each taken as one site's barrier, it's 27 kJ/mol (30%) off, and orders only 16 of 21 clear pairs rightly, so it doesn't predict selectivities. Its 22 activation energies are 30 kJ/mol (51%) too low on average. No molecule tested an oxidation, fluoride's attack on Si, or any bond of Si or Ge but Si–O, and nothing tested HfO₂, ZrO₂, a low-k film or any III–V compound but AlN. For bonds of Ge, ωB97M-V rightly makes SiGe slower than Si in TMAH, but with a barrier 40 kJ/mol (46%) too high. That of Ge in H₂O₂ is 57 (83%) too high, which wrongly makes it slower than Si there, though it really etches far faster. In our oxidations by peroxides, ωB97M-V is on average 14 kJ/mol (about 12% of the barrier) above CCSD(T) at 100 highest saddles whose O–O is over 1.7 Å, by up to 49, but on average level with it at 292 shorter ones. So a barrier with a long O–O is probably too high, and its choice between two mechanisms with unlike O–O lengths is unreliable. The products' complex is the lowest oxidised form that was found, which may lie further steps beyond the last saddle. In our own tests, three new searches in place of the one, with an earlier and less thorough way of following them up, moved 102 barriers by 4 kJ/mol (6%) on average, 13 of them by over 10, and by at most 26. Converging and vibrating the structures again in a triple-zeta basis on every atom moved 21 smaller cases' barriers by 1.2 kJ/mol (1.4%) on average, and by at most 4. The forces leave out the grid's response. Adding it, on a finer grid, moved 34 structures' free energies by 0.3 kJ/mol on average (0.4% of a typical barrier), and by at most 3.", "separate_reactants": {"about": "The zero of every level is the cluster alone at 1 mol/L, and the etchant together with its waters at 1 mol/L, each in the continuum. That leaves out the coming together of Cl⁻, H₃O⁺ and H₂O₂ from a dilute bath, whose free energy is +42 kJ/mol by ωB97M-V at 1 mol/L, from three waters round each.", "cluster": {"centre": "Ge1", "centre's_charge": 0.27, "centre's_neighbours": [{"atoms": "Ge1–Ge2", "group": "GeH₃, which leaves", "length_ang": 2.433, "bond_order": 1.0, "charge": 0.27}, {"atoms": "Ge1–H3", "group": "H", "length_ang": 1.543, "bond_order": 0.97, "charge": -0.09, "angle_from_the_leaving_atom": 111}, {"atoms": "Ge1–H4", "group": "H", "length_ang": 1.543, "bond_order": 0.97, "charge": -0.09, "angle_from_the_leaving_atom": 111}, {"atoms": "Ge1–H5", "group": "H", "length_ang": 1.543, "bond_order": 0.97, "charge": -0.09, "angle_from_the_leaving_atom": 111}], "highest_filled_eV": -9.832, "lowest_empty_eV": 1.434}, "etchant_with_its_waters": {"molecules": "H₂O₂ + Cl⁻ + H₃O⁺ + 2 H₂O", "highest_filled_eV": -9.955}}, "mechanism": "oxidation in one step", "lowest_path_found": [{"point": "the reactants' complex", "molecules": "Ge₂H₆ + H₂O₂ + Cl⁻ + H₃O⁺ + 2 H₂O", "free_energy_at_25_C_kJ_per_mol": {"ωB97M-V": 28.9, "PBE0-D3(BJ)": 26.1, "r²SCAN-D4": 26.2, "LC-ωPBE-D3(BJ)": 26.6}, "energy_without_thermal_terms_by_ωB97M-V_kJ_per_mol": -17.8, "centre": "Ge1", "centre's_charge": 0.26, "centre's_neighbours": [{"atoms": "Ge1–Ge2", "group": "GeH₃, which leaves", "length_ang": 2.435, "bond_order": 1.0, "charge": 0.26}, {"atoms": "Ge1–H9", "group": "H", "length_ang": 1.542, "bond_order": 0.97, "charge": -0.09, "angle_from_the_leaving_atom": 111}, {"atoms": "Ge1–H10", "group": "H", "length_ang": 1.543, "bond_order": 0.97, "charge": -0.09, "angle_from_the_leaving_atom": 111}, {"atoms": "Ge1–H11", "group": "H", "length_ang": 1.543, "bond_order": 0.97, "charge": -0.08, "angle_from_the_leaving_atom": 110}]}, {"point": "saddle 1", "what": "Between the two ends of its descents, Ge1–O4 forms, Ge2–O4 forms, Ge1–Ge2 breaks, O3–O4 breaks and H20 moves from O7 to O3.", "unstable_mode_per_cm": "583i", "that_mode_mostly_changes": ["O3–O4", "Ge2–O4", "Ge1–O4"], "free_energy_at_25_C_kJ_per_mol": {"ωB97M-V": 152.8, "PBE0-D3(BJ)": 135.1, "r²SCAN-D4": 99.0, "LC-ωPBE-D3(BJ)": 180.0}, "energy_without_thermal_terms_by_ωB97M-V_kJ_per_mol": 109.5, "centre": "Ge1", "centre's_charge": 0.36, "centre's_neighbours": [{"atoms": "Ge1–Ge2", "group": "GeH₃(O), which leaves", "length_ang": 2.591, "bond_order": 0.73, "charge": 0.36}, {"atoms": "Ge1–O4", "group": "OH(Ge)(O)", "length_ang": 2.449, "bond_order": 0.21, "charge": -0.38, "hydrogen_bonds_accepted": 0, "angle_from_the_leaving_atom": 58}, {"atoms": "Ge1–H9", "group": "H", "length_ang": 1.534, "bond_order": 0.97, "charge": -0.08, "angle_from_the_leaving_atom": 121}, {"atoms": "Ge1–H10", "group": "H", "length_ang": 1.535, "bond_order": 0.97, "charge": -0.08, "angle_from_the_leaving_atom": 110}, {"atoms": "Ge1–H11", "group": "H", "length_ang": 1.551, "bond_order": 0.92, "charge": -0.1, "angle_from_the_leaving_atom": 95}], "other_changing_bonds": [{"atoms": "Ge2–O4", "length_ang": 2.435, "bond_order": 0.22}, {"atoms": "O3–O4", "length_ang": 1.724, "bond_order": 0.67}, {"atoms": "O3–H20", "length_ang": 1.032, "bond_order": 0.64}, {"atoms": "O7–H20", "length_ang": 1.535, "bond_order": 0.19}]}, {"point": "the products' complex", "molecules": "Ge₂H₆O + Cl⁻ + H₃O⁺ + 3 H₂O", "free_energy_at_25_C_kJ_per_mol": {"ωB97M-V": -339.8, "PBE0-D3(BJ)": -326.9, "r²SCAN-D4": -333.8, "LC-ωPBE-D3(BJ)": -339.8}, "energy_without_thermal_terms_by_ωB97M-V_kJ_per_mol": -390.3, "centre": "Ge1", "centre's_charge": 0.81, "centre's_neighbours": [{"atoms": "Ge1–Ge2", "group": "GeH₃(O), which leaves", "length_ang": 3.268, "bond_order": 0, "charge": 0.81}, {"atoms": "Ge1–O4", "group": "O(Ge)", "length_ang": 1.84, "bond_order": 0.69, "charge": -0.88, "hydrogen_bonds_accepted": 2}, {"atoms": "Ge1–H9", "group": "H", "length_ang": 1.532, "bond_order": 0.95, "charge": -0.09}, {"atoms": "Ge1–H10", "group": "H", "length_ang": 1.535, "bond_order": 0.94, "charge": -0.1}, {"atoms": "Ge1–H11", "group": "H", "length_ang": 1.535, "bond_order": 0.94, "charge": -0.1}]}], "barrier": {"at_25_C_kJ_per_mol": {"ωB97M-V": 152.8, "PBE0-D3(BJ)": 135.1, "r²SCAN-D4": 99.0, "LC-ωPBE-D3(BJ)": 180.0, "ωB97M-V in C-PCM": 151.8}, "range_over_the_methods_kJ_per_mol": 81.0, "that_range_as_percent_of_ωB97M-V's_barrier": 53, "by_ωB97M-V_it_runs": "from the separate reactants to saddle 1", "its_parts_by_ωB97M-V_kJ_per_mol": {"energy_in_a_vacuum": 88.6, "the_continuum": 20.9, "zero_point_energy": -3.0, "thermal_enthalpy": 2.8, "minus_T_times_entropy": 43.4}, "the_same_rise_by_the_structures'_B3LYP-D4_kJ_per_mol": 126.4}, "rates": [{"celsius": 25, "barrier_by_ωB97M-V_kJ_per_mol": 152.8, "log10_of_the_rate_per_second_with_1_mol_per_L_of_etchant_with_its_parts_together": {"ωB97M-V": -14.0, "PBE0-D3(BJ)": -10.9, "r²SCAN-D4": -4.5, "LC-ωPBE-D3(BJ)": -18.7, "ωB97M-V in C-PCM": -13.8}}, {"celsius": 80, "barrier_by_ωB97M-V_kJ_per_mol": 161.3, "log10_of_the_rate_per_second_with_1_mol_per_L_of_etchant_with_its_parts_together": {"ωB97M-V": -11.0, "PBE0-D3(BJ)": -8.4, "r²SCAN-D4": -3.0, "LC-ωPBE-D3(BJ)": -15.0, "ωB97M-V in C-PCM": -10.9}}], "net_reaction": {"about": "That bond's reaction with the neutral reagent, between separate molecules in the continuum with no explicit water, each at 1 mol/L but for water, which is pure. The path's own products may differ from these, as by taking up water. Against eight measured equilibria, ωB97M-V's net reactions are 28 kJ/mol (109%) too favourable for the four in which HF replaces a borate's OH, and 6 (47%) off on average for the rest.", "smiles": "OO + [GeH3][GeH3] >> O + [GeH3][O][GeH3]", "free_energy_at_25_C_kJ_per_mol": {"ωB97M-V": -346.6, "PBE0-D3(BJ)": -330.4, "r²SCAN-D4": -339.3, "LC-ωPBE-D3(BJ)": -344.6, "CCSD(T)": -353.3}, "energy_without_thermal_terms_by_ωB97M-V_kJ_per_mol": -359.5}, "starts_in_the_search": 15115, "series": ["Ge–GeH₃, with H or GeH₃ on the centre, in which what changes is the number of GeH₃ groups on the centre", "Ge–GeH₃, with H or OH on the centre, in which what changes is the number of OH groups on the centre", "Ge–GeH₃, with H or F on the centre, in which what changes is the number of F groups on the centre", "MH₃–M′H₃, in which what changes is the elements M and M′", "GeH₃–GeH₃ with each etchant"], "structures_ang": {"the separate cluster": ["Ge -0.333 -0.964 0.664", "Ge 0.333 0.964 -0.664", "H 0.904 -1.778 1.098", "H -1.261 -1.890 -0.148", "H -1.086 -0.516 1.933", "H -0.903 1.782 -1.091", "H 1.267 1.886 0.146", "H 1.079 0.516 -1.937"], "the reactants' complex": ["Ge 0.886 -2.310 0.213", "Ge 0.486 -1.323 2.403", "O -1.334 2.932 -0.093", "O -0.717 1.975 0.789", "Cl -1.885 1.223 -2.644", "O -2.410 0.019 0.254", "O 1.088 0.489 -2.448", "O 1.570 1.412 -0.196", "H -0.182 -1.855 -0.801", "H 2.270 -1.895 -0.327", "H 0.843 -3.850 0.302", "H 1.333 -2.040 3.475", "H 0.862 0.171 2.415", "H -1.000 -1.453 2.795", "H -1.424 2.441 -0.956", "H -1.340 1.182 0.754", "H 0.119 0.675 -2.579", "H -2.361 0.202 -0.712", "H -2.007 -0.858 0.359", "H 1.163 -0.480 -2.437", "H 1.391 0.980 -1.161", "H 1.997 0.741 0.368", "H 0.652 1.621 0.227"], "saddle 1": ["Ge -2.797 -0.475 -0.662", "Ge -1.078 -1.861 -2.016", "O 0.576 -0.855 1.464", "O -0.507 -0.846 0.122", "Cl 2.690 2.587 0.828", "O 0.362 1.398 -0.902", "O 0.298 1.474 2.499", "O 2.893 -0.509 0.414", "H -2.519 0.993 -0.313", "H -3.274 -1.282 0.553", "H -3.890 -0.506 -1.761", "H -0.878 -3.228 -1.347", "H -1.995 -2.027 -3.255", "H 0.245 -1.247 -2.490", "H 0.476 1.485 3.453", "H -0.155 0.037 -0.273", "H 1.069 1.935 2.082", "H -0.373 2.031 -0.880", "H 1.085 1.825 -0.382", "H 0.410 0.061 1.909", "H 2.904 -0.690 -0.540", "H 1.498 -0.774 1.007", "H 2.961 0.475 0.490"], "the products' complex": ["Ge -2.819 0.263 -1.062", "Ge -0.590 -2.112 -0.788", "O 2.850 0.181 -0.340", "O -1.131 -0.356 -0.669", "Cl 0.212 3.437 0.886", "O 0.738 1.328 -1.136", "O 1.936 -0.736 2.009", "O -0.480 0.528 1.954", "H -2.652 1.786 -1.052", "H -3.741 -0.253 0.052", "H -3.187 -0.304 -2.440", "H -0.810 -2.719 0.604", "H -1.469 -2.762 -1.866", "H 0.889 -2.025 -1.178", "H 2.583 -0.200 0.544", "H -0.024 0.649 -0.987", "H 1.062 -0.266 2.065", "H 0.576 2.088 -0.478", "H 1.620 0.855 -0.841", "H 2.439 -0.436 2.781", "H -0.282 1.469 1.745", "H 3.066 -0.582 -0.898", "H -0.787 0.167 1.094"]}, "run_times": ["search by a learned potential (OrbMol-v2) plus a model of solvation, 4 runs (15 to 23 atoms): 177 to 1,203 s each on 16 vCPUs (AMD EPYC, Intel Xeon).", "convergence of saddles, with the descents to their ends, by B3LYP-D4 in C-PCM water, in PySCF, 3 runs (23 atoms): 774 to 1,426 s each on 8 vCPUs (AMD EPYC, Intel Xeon).", "relaxation of the lowest candidates by B3LYP-D4 in C-PCM water, in PySCF, 4 runs (23 atoms): 152 to 639 s each on 8 vCPUs (AMD EPYC, Intel Xeon).", "search by a learned potential (OrbMol-v2) plus a model of solvation, 2 runs (23 atoms): 289 to 326 s each on 32 vCPUs (AMD EPYC).", "vibrations by B3LYP-D4 in C-PCM water, in PySCF, 3 runs (23 atoms): 573 to 686 s each on 16 vCPUs (AMD EPYC, Intel Xeon).", "def2-TZVPD single points in PySCF, in four functionals in SMD water, and in ωB97M-V also in C-PCM and a vacuum, 11 runs (3 to 23 atoms): 18 to 932 s each on 4 vCPUs (AMD EPYC, Intel Xeon).", "search by a learned potential (OrbMol-v2) plus a model of solvation, 4 runs (3 to 9 atoms): 10 to 60 s each on 4 vCPUs (AMD EPYC).", "relaxation of the lowest candidates by B3LYP-D4 in C-PCM water, in PySCF, 6 runs (3 to 15 atoms): 17 to 277 s each on 4 vCPUs (AMD EPYC, Intel Xeon).", "vibrations by B3LYP-D4 in C-PCM water, in PySCF, 6 runs (3 to 15 atoms): 7 to 371 s each on 4 vCPUs (AMD EPYC, Intel Xeon)."]}